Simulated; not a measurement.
{"formula": "SbBO3", "space_group": "P2_1/c", "property": "spin–orbit splittings at the band edges", "method": {"name": "r²SCAN with spin–orbit coupling", "program": "dft", "known_error": "In our tests on 11 semiconductors with no atom heavier than tellurium, r²SCAN's split-off energies were typically 5% under the measured ones (in Carrier and Wei, arXiv:cond-mat/0403409), while its gaps are usually too narrow, and its spin splittings have had only one test against measurement (Sakano et al., arXiv:1205.3005)."}, "notes": ["The bands, and so the gap, were made self-consistent with spin–orbit coupling, with no atom moved.", "The crystal has an inversion, which with time reversal keeps every level twofold, so no band's spins are split.", "Coordinates of k are in the reciprocal axes of the conventional cell.", "The remaining notes are on the crystal's structure and ground state.", "The gap in r²SCAN+rVV10 is typically 20 to 30% too narrow, by our tests."], "caution": "The crystal's structure or ground state is in some doubt; see the notes after the results.", "values": {"r²SCAN_gap_without_the_coupling_eV": 3.61, "r²SCAN_gap_with_the_coupling_eV": 3.59, "valence_top_at": "zone-boundary point k = (0.5, 0, 0)", "conduction_bottom_at": "zone-boundary point k = (0.5, 0, 0)", "valence_spin_splitting_meV": 0, "valence_spin_splitting_coefficient_α_eV_Å": 0, "conduction_spin_splitting_meV": 0, "conduction_spin_splitting_coefficient_α_eV_Å": 0}, "structure": {"cell": {"a": 6.509, "b": 4.956, "c": 8.445, "beta": 107}, "sites": [["Sb", "4e", 0.2417, 0.2051, 0.1184], ["B", "4e", 0.2851, 0.7402, 0.3733], ["O", "4e", 0.1686, 0.6219, 0.4674], ["O", "4e", 0.2256, 0.5028, 0.8173], ["O", "4e", 0.4466, 0.6004, 0.3364]], "relaxed_in": "r²SCAN+rVV10", "starting_structure": "a guess, made by putting other elements into another crystal's structure, and relaxing or resizing it with learned potentials"}, "ground_state": {"method": "r²SCAN+rVV10", "program": "dft", "energy_above_hull_meV_per_atom": 34, "magnetic_order": "none"}, "notes_on_the_results": {"notes": ["Without the coupling, neither edge is a threefold level that lies clear of the other bands, so no split-off energy is given.", "The remaining notes are on the crystal's structure and ground state.", "Learned potentials relaxed some other structures of this formula and put them higher, and DFT didn't calculate them, so one may still be lower."]}, "run_times": {"this_property": ["r²SCAN single point (20 atoms, 36 k-points): 9 s on 4 vCPUs (AMD EPYC).", "r²SCAN single point (20 atoms, 150 k-points): 8 s on 16 vCPUs (AMD EPYC).", "r²SCAN single point with band energies (20 atoms, 36 k-points, bands at 102 k-points): 14 s on 16 vCPUs (Intel Xeon).", "r²SCAN single point with band energies, 2 runs (20 atoms, 36 k-points): 13 s (bands at 19 k-points) and 17 s (bands at 17 k-points) on 4 vCPUs (AMD EPYC).", "r²SCAN+SOC single point with band energies (20 atoms, 36 k-points, with a search for the band edges over many further k-points): 13 s on 16 vCPUs (AMD EPYC).", "Together these used 12 vCPU-minutes."]}}